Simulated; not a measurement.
{"material": "amorphous SiO₂/largely crystalline HfO₂ with an oxide layer of 50% Hg and 50% Zr", "family": "dipole layers between amorphous silica and largely crystalline hafnia", "design": {"dopant": "Zr", "codopant": "Hg", "share": 50}, "added_cations_1e14_per_cm2": {"Hg": 3.63, "Zr": 3.63}, "method": "Learned potentials made this structure. NEP89 quenched the two films, and PET-MAD relaxed them, and then, with every mass set to 25 u, melted the middle of the stack at 5000 K, held it at 3200 K for 4.5 ps, cooled it to 1400 K in 9 ps and then to 100 K, and relaxed it. r²SCAN at 500 eV (PAW, Γ point, dipole correction) then relaxed it for up to 12 steps, towards 0.12 eV/Å. Atoms tagged 0 stayed where the potentials put them, and those tagged 2 moved as one body. The undoped stacks' and crystalline oxides' values were calculated beforehand in the DFT code, with the same PAW files. A threshold shift is the vacuum step of a blank, which is the same stack with a layer of HfO₂, less this stack's.", "check_against_measurements": "This method missed its check: for six elements, differences between mean shifts were 0.32 V off, where 0.25 was allowed and predicting no change gives 0.44. That supports a large change's direction, and not its size. The other quantities are unchecked. No measured shift was compared for Hg. No measured shift was compared for Zr.", "limits": "There is no silicon channel, gate metal or fixed charge, and the layer was put at the interface by hand. The potentials have no explicit long-range electrostatics. PET-MAD's energies favour large dipoles more than r²SCAN's do, so it probably exaggerates differences between layers. The slab's free faces can set its gap. The melt's height is fixed by an assumed volume for each oxide, which the added thickness mostly repeats.", "note": "This is one small glass. Its step scatters from glass to glass by 0.6 to 1.2 V, depending on the layer, so only the mean of many is a prediction. A state's shares are as the DFT code divides it among the atoms, and another division would give other shares.", "zero_of_the_shifts": "The blank only adds HfO₂ to HfO₂, which should shift nothing, yet its vacuum step lies 0.26 ± 0.05 V from that of the stack with no layer, for an unknown cause. So the zero of these shifts is unsure by about that much, and those from the blank were mostly more negative than the measured ones.", "left_out_of_the_mean_because": "the gap was under 0.2 eV", "r2SCAN": {"vacuum_step_hafnia_less_silica_eV": 0.056, "slab_gap_eV": 0.028, "highest_filled_state_shares": {"O": 0.96, "Si": 0.0, "Hf": 0.04, "Hg": 0.0, "Zr": 0.0}, "lowest_empty_state_shares": {"O": 0.72, "Si": 0.02, "Hf": 0.01, "Hg": 0.24, "Zr": 0.02}, "threshold_shift_V": -1.878, "largest_force_left_eV_per_angstrom": 0.107, "dopants": {"Hg": {"effective_coordination_number": 5.44, "oxygen_bond_angstrom": 2.44, "share_of_its_oxygens_on_Si": 0.82, "share_of_its_oxygens_on_Hf": 0.14}, "Zr": {"effective_coordination_number": 5.08, "oxygen_bond_angstrom": 2.08, "share_of_its_oxygens_on_Si": 0.29, "share_of_its_oxygens_on_Hf": 0.71}}, "Si_O_Si_bridges": 43, "oxygens_on_one_Si": 10, "O_O_bonds": 0}, "structure_from_the_learned_potentials": {"cell_angstrom": [10.5, 10.5, 29.0], "elements": "O O Si O O O O O O Si Si Si Si O O Si O Si O O O Si Si O O Si O O Si O O O O Si O Si Si O O Si O O O O O O O O Si O O O Si O O O O Si Si Si Si O Si Si O O O O O Si O O Hf O O Hf O Hf Hf O O O Hf Hf O O Hf O Hf O Hf O O O Hf O Hf O O O O O Hf O O O O O O O O O O O O O O O O Hf O O Hf Hf O O O Hf O O Hf Hf O O O Hf O O Hf Hf O Hf Hf Hf Hg Hg O Zr Hg O O Hg O O O O Zr O O Zr O O Zr O", "tags": "11001001010010001110111011101010100111100110100101100101011000010011101021212121212121112222221211111221222211121111211111121122221122221221212211111111111111111111", "positions_angstrom": [[2.758, 4.422, 14.867], [4.359, 8.368, 9.852], [0.344, 5.976, 6.13], [9.718, 9.804, 5.318], [4.29, 2.059, 9.861], [4.152, 6.838, 7.817], [7.251, 0.693, 5.202], [8.709, 5.485, 13.742], [0.529, 8.757, 7.437], [9.653, 0.291, 10.903], [0.458, 9.596, 8.809], [3.5, 6.407, 6.39], [5.631, 5.52, 11.575], [6.832, 5.11, 6.68], [0.654, 3.058, 7.861], [5.507, 4.121, 6.548], [6.772, 10.318, 9.684], [9.812, 6.609, 13.141], [8.202, 5.634, 9.107], [6.113, 8.684, 7.822], [0.416, 10.284, 11.84], [5.466, 3.112, 9.567], [8.288, 5.827, 10.71], [4.323, 5.068, 5.933], [0.768, 5.969, 13.612], [1.885, 9.749, 11.31], [5.74, 1.228, 11.959], [5.189, 3.599, 8.056], [0.6, 2.071, 9.159], [5.562, 2.706, 5.676], [5.306, 4.465, 10.416], [8.28, 10.356, 7.406], [9.925, 1.794, 10.256], [6.818, 10.139, 8.089], [4.544, 0.043, 5.286], [3.222, 3.254, 15.935], [3.093, 2.074, 10.93], [5.365, 8.744, 12.338], [9.611, 9.607, 9.745], [5.759, 1.071, 5.84], [3.595, 9.379, 7.437], [4.3, 6.427, 11.767], [6.858, 2.355, 9.932], [9.48, 6.137, 7.059], [3.263, 3.097, 12.146], [8.721, 3.647, 7.41], [3.735, 7.748, 5.428], [1.673, 9.202, 9.781], [0.486, 8.895, 5.803], [8.365, 4.357, 11.421], [9.5, 6.638, 11.496], [1.92, 6.02, 6.607], [4.563, 8.34, 8.241], [8.151, 2.951, 13.703], [1.916, 9.595, 5.358], [1.833, 2.563, 10.03], [0.292, 7.362, 5.233], [4.239, 8.076, 11.48], [6.85, 0.965, 10.853], [8.717, 0.44, 5.934], [3.476, 9.358, 5.808], [0.119, 4.393, 5.651], [10.071, 3.192, 6.645], [7.803, 4.302, 12.95], [9.642, 1.796, 5.933], [0.574, 0.648, 8.433], [2.699, 8.52, 11.972], [2.854, 0.542, 11.424], [8.246, 0.529, 11.633], [8.234, 5.179, 7.547], [9.672, 8.011, 13.873], [5.866, 0.78, 7.436], [6.564, 5.886, 22.271], [7.696, 3.278, 16.562], [4.816, 7.0, 21.98], [6.32, 9.945, 16.305], [6.563, 4.513, 23.743], [5.911, 2.335, 17.547], [1.317, 3.223, 23.371], [9.76, 3.13, 18.863], [3.066, 4.514, 23.742], [8.126, 8.139, 19.359], [8.316, 8.473, 23.367], [0.403, 2.555, 17.376], [1.318, 9.728, 21.784], [2.104, 3.715, 17.085], [8.464, 4.382, 19.657], [10.05, 0.357, 20.081], [3.064, 5.886, 22.268], [3.065, 9.763, 23.743], [10.066, 0.64, 22.267], [10.065, 4.516, 23.744], [3.066, 2.073, 23.797], [6.566, 7.323, 23.796], [1.304, 10.012, 19.432], [1.317, 4.477, 21.787], [9.856, 8.968, 15.69], [1.195, 6.074, 17.929], [4.876, 5.851, 18.161], [7.535, 0.528, 17.711], [1.181, 8.005, 19.475], [8.314, 4.478, 21.788], [8.316, 3.222, 23.37], [8.239, 5.758, 18.053], [10.066, 2.075, 23.795], [3.065, 7.322, 23.793], [4.816, 1.751, 21.98], [10.066, 7.326, 23.795], [10.272, 4.204, 16.065], [2.877, 1.713, 15.578], [1.232, 9.51, 15.518], [8.314, 9.727, 21.783], [6.861, 6.494, 11.101], [9.889, 6.95, 16.327], [6.711, 5.794, 15.399], [2.987, 0.364, 20.197], [8.315, 7.002, 21.979], [4.385, 2.766, 18.875], [9.906, 9.195, 17.851], [4.696, 10.097, 19.546], [3.233, 5.77, 20.099], [6.532, 0.281, 20.123], [8.336, 10.112, 19.331], [6.565, 0.637, 22.27], [8.149, 10.035, 15.248], [2.932, 9.177, 18.139], [10.065, 9.766, 23.736], [1.317, 8.473, 23.367], [4.815, 9.724, 21.786], [1.317, 1.754, 21.98], [10.03, 7.168, 18.541], [4.856, 4.466, 19.661], [4.816, 4.475, 21.785], [6.566, 2.073, 23.796], [6.566, 9.764, 23.742], [4.816, 8.47, 23.369], [2.988, 6.807, 16.399], [8.315, 1.754, 21.979], [3.065, 0.637, 22.271], [2.945, 7.039, 18.526], [1.315, 7.003, 21.978], [6.495, 7.084, 18.636], [10.064, 5.888, 22.271], [4.816, 3.222, 23.369], [2.001, 4.61, 12.598], [1.621, 5.804, 9.855], [4.943, 8.162, 19.348], [2.764, 10.362, 16.397], [4.968, 0.095, 13.49], [6.24, 1.368, 15.564], [9.811, 5.88, 20.119], [4.808, 6.297, 15.618], [4.464, 9.689, 15.358], [6.646, 8.119, 16.956], [6.758, 3.436, 19.085], [4.753, 3.463, 16.343], [1.323, 5.524, 15.957], [4.957, 0.385, 17.686], [1.496, 0.893, 17.905], [8.195, 1.731, 15.288], [6.605, 5.694, 20.198], [6.221, 4.717, 12.876], [8.363, 5.169, 16.08], [9.982, 1.405, 16.079]]}, "structure_after_r2SCAN": {"cell_angstrom": [10.5, 10.5, 29.0], "elements": "O O Si O O O O O O Si Si Si Si O O Si O Si O O O Si Si O O Si O O Si O O O O Si O Si Si O O Si O O O O O O O O Si O O O Si O O O O Si Si Si Si O Si Si O O O O O Si O O Hf O O Hf O Hf Hf O O O Hf Hf O O Hf O Hf O Hf O O O Hf O Hf O O O O O Hf O O O O O O O O O O O O O O O O Hf O O Hf Hf O O O Hf O O Hf Hf O O O Hf O O Hf Hf O Hf Hf Hf Hg Hg O Zr Hg O O Hg O O O O Zr O O Zr O O Zr O", "tags": "11001001010010001110111011101010100111100110100101100101011000010011101021212121212121112222221211111221222211121111211111121122221122221221212211111111111111111111", "positions_angstrom": [[2.377, 4.367, 14.763], [4.334, 8.388, 9.855], [0.344, 5.976, 6.13], [9.718, 9.804, 5.318], [4.169, 2.116, 9.881], [4.152, 6.838, 7.817], [7.251, 0.693, 5.202], [8.481, 5.503, 13.686], [0.529, 8.757, 7.437], [9.589, 0.296, 10.861], [0.458, 9.596, 8.809], [3.5, 6.407, 6.39], [5.533, 5.554, 11.544], [6.832, 5.11, 6.68], [0.654, 3.058, 7.861], [5.507, 4.121, 6.548], [6.748, 10.347, 9.681], [9.595, 6.64, 13.115], [8.137, 5.664, 9.083], [6.113, 8.684, 7.822], [0.366, 10.362, 11.811], [5.347, 3.162, 9.588], [8.198, 5.847, 10.679], [4.323, 5.068, 5.933], [0.525, 6.007, 13.628], [1.833, 9.812, 11.322], [5.698, 1.199, 11.988], [5.189, 3.599, 8.056], [0.528, 2.072, 9.151], [5.562, 2.706, 5.676], [5.122, 4.561, 10.358], [8.28, 10.356, 7.406], [9.768, 1.782, 10.152], [6.818, 10.139, 8.089], [4.544, 0.043, 5.286], [2.842, 3.195, 15.81], [2.994, 2.121, 10.984], [5.257, 8.951, 12.282], [9.596, 9.588, 9.731], [5.759, 1.071, 5.84], [3.595, 9.379, 7.437], [4.283, 6.547, 11.846], [6.729, 2.406, 10.027], [9.48, 6.137, 7.059], [3.176, 3.144, 12.187], [8.721, 3.647, 7.41], [3.735, 7.748, 5.428], [1.669, 9.236, 9.8], [0.486, 8.895, 5.803], [8.268, 4.364, 11.361], [9.392, 6.656, 11.462], [1.92, 6.02, 6.607], [4.563, 8.34, 8.241], [7.997, 2.918, 13.616], [1.916, 9.595, 5.358], [1.681, 2.544, 10.134], [0.292, 7.362, 5.233], [4.133, 8.143, 11.463], [6.82, 0.978, 10.85], [8.717, 0.44, 5.934], [3.476, 9.358, 5.808], [0.119, 4.393, 5.651], [10.071, 3.192, 6.645], [7.672, 4.279, 12.874], [9.642, 1.796, 5.933], [0.574, 0.648, 8.433], [2.635, 8.576, 12.003], [2.837, 0.569, 11.468], [8.196, 0.523, 11.634], [8.234, 5.179, 7.547], [9.366, 8.064, 13.771], [5.866, 0.78, 7.436], [6.095, 5.861, 22.127], [7.23, 3.185, 16.379], [4.346, 6.975, 21.836], [5.974, 9.868, 16.235], [6.094, 4.488, 23.599], [5.469, 2.286, 17.5], [0.848, 3.198, 23.227], [9.323, 3.104, 18.715], [2.597, 4.489, 23.598], [7.678, 8.129, 19.219], [7.847, 8.448, 23.223], [0.012, 2.539, 17.266], [0.849, 9.703, 21.641], [1.733, 3.65, 16.972], [8.024, 4.348, 19.535], [9.596, 0.335, 19.934], [2.595, 5.861, 22.125], [2.596, 9.738, 23.599], [9.596, 0.615, 22.123], [9.596, 4.491, 23.6], [2.596, 2.048, 23.654], [6.096, 7.298, 23.652], [0.857, 9.984, 19.303], [0.848, 4.452, 21.644], [9.5, 8.948, 15.611], [0.776, 6.032, 17.807], [4.446, 5.809, 18.026], [7.088, 0.592, 17.514], [0.747, 7.985, 19.321], [7.844, 4.453, 21.644], [7.847, 3.197, 23.227], [7.793, 5.712, 17.921], [9.596, 2.05, 23.651], [2.595, 7.297, 23.65], [4.346, 1.726, 21.837], [9.596, 7.301, 23.651], [9.878, 4.151, 15.977], [2.513, 1.656, 15.422], [0.893, 9.45, 15.464], [7.845, 9.702, 21.639], [6.77, 6.516, 11.076], [9.468, 6.928, 16.221], [6.336, 5.75, 15.266], [2.532, 0.344, 20.052], [7.846, 6.977, 21.836], [3.964, 2.7, 18.776], [9.455, 9.188, 17.737], [4.233, 10.05, 19.425], [2.781, 5.732, 19.952], [6.078, 0.273, 19.941], [7.891, 10.091, 19.212], [6.096, 0.612, 22.127], [7.768, 9.99, 15.161], [2.549, 9.147, 18.035], [9.596, 9.741, 23.593], [0.847, 8.448, 23.223], [4.346, 9.699, 21.642], [0.848, 1.729, 21.836], [9.611, 7.135, 18.418], [4.399, 4.437, 19.54], [4.347, 4.45, 21.642], [6.097, 2.048, 23.653], [6.097, 9.739, 23.598], [4.347, 8.445, 23.226], [2.604, 6.756, 16.28], [7.846, 1.729, 21.836], [2.596, 0.612, 22.128], [2.52, 7.002, 18.393], [0.846, 6.978, 21.835], [6.058, 7.04, 18.541], [9.595, 5.863, 22.128], [4.347, 3.197, 23.225], [1.843, 4.693, 12.511], [1.606, 5.828, 9.878], [4.532, 8.125, 19.244], [2.397, 10.353, 16.318], [5.018, 0.076, 13.51], [5.77, 1.238, 15.12], [9.361, 5.853, 19.975], [4.43, 6.223, 15.524], [4.18, 9.594, 15.125], [6.191, 8.058, 16.83], [6.322, 3.415, 18.949], [4.38, 3.374, 16.218], [0.943, 5.476, 15.85], [4.53, 0.324, 17.506], [1.102, 0.842, 17.743], [7.863, 1.681, 15.197], [6.149, 5.649, 20.057], [6.087, 4.652, 12.775], [7.969, 5.125, 15.973], [9.624, 1.339, 15.959]]}, "run_times": ["melt and quench of 2 cells with the learned potential PET-MAD, 64 runs (164 atoms): 2,432 to 6,068 s each on 4 vCPUs (AMD EPYC, Intel Xeon).", "r²SCAN relaxation, 117 runs (164 atoms): 139 to 2,108 s each on 16 vCPUs (AMD EPYC, Intel Xeon).", "HSE06 single point, 2 runs (164 atoms): 415 to 482 s each on 16 vCPUs (AMD EPYC)."]}